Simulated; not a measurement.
{"formula": "MgGa2Sn", "space_group": "P4/mmm", "property": "Bader charges", "method": {"name": "r²SCAN, with Bader's analysis of the density", "program": "our DFT code", "known_error": "In our tests on over 100 crystals, our DFT code's and VASP's mean charges of an element differed by 0.01 e in the median, and by about 0.3 e at most, in perchlorates, where our DFT code's match a calculation with all the electrons."}, "notes": ["A Bader charge is not an oxidation state: in a salt it's usually smaller, and in an alloy it also counts how the atoms share the space.", "Our own script averages the atoms' charges, and gives any maximum of the density on a bond between two like atoms of a non-metal or metalloid to those atoms.", "Electrons between the atoms, as in an electride, count as an atom's unless the density has a maximum there.", "The values leave out spin–orbit coupling.", "The remaining notes are on the crystal's structure and ground state.", "r²SCAN puts grey tin, the reference for Sn, about 0.1 eV per atom too far below white tin, the metal (against the real difference in Mehl et al., arXiv:2010.07168). So a metal's formation energy can be about 0.1 eV too high for each Sn atom, as our fit to measured intermetallics also finds, with a wide scatter. That changes its energy above the hull only where elemental Sn is a competing phase."], "values": {"mean_charges_e": {"Mg": 1.55, "Ga": -0.5, "Sn": -0.54}, "mean_basin_volumes_Å3": {"Mg": 7.0, "Ga": 23.4, "Sn": 28.3}}, "structure": {"cell": {"a": 4.447, "c": 4.157}, "sites": [["Mg", "1a", 0, 0, 0], ["Ga", "2e", 0, 0.5, 0.5], ["Sn", "1c", 0.5, 0.5, 0]], "relaxed_in": "r²SCAN", "starting_structure": "a calculated one from the Alexandria database"}, "ground_state": {"method": "r²SCAN", "program": "our DFT code", "energy_above_hull_meV_per_atom": 146, "magnetic_order": "none"}, "run_times": {"this_property": ["Our DFT code, r²SCAN single point with Bader charges (4 atoms, 2,592 k-points): 18 s on 4 vCPUs (AMD EPYC)."]}}